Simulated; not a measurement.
{"formula": "K2Pt(NO2)4Br2", "space_group": "P2_1/c", "property": "electric field gradients and quadrupole couplings", "method": {"name": "r²SCAN", "program": "dft", "known_error": "In our tests on 74 crystals, 83 quadrupole couplings of various elements lay typically 10% from the measured ones, and within 25% four times in five, though small ones can be far off."}, "notes": ["The gradients are for atoms at rest. Vzz is the tensor's principal value of largest size. A coupling is the size of eQVzz/h, for the isotope's tabulated quadrupole moment Q (Stone, IAEA, INDC(NDS)-0833, 2021). A site's number counts its element's sites in the structure's order.", "Spin–orbit coupling is left out, which can move the gradients at and beside Pt. In our tests it moved some heavy elements' by next to nothing, and Bi's in Bi₂Se₃ by over half.", "The remaining notes are on the crystal's structure and ground state.", "In our tests on compounds of Rh, Ir, Pd, Pt or Au with oxygen or a halogen, the gap in r²SCAN was typically 30 to 50% narrower than HSE06's, which may itself be too wide."], "structure": {"cell": {"a": 7.34, "b": 9.383, "c": 9.502, "beta": 118.53}, "sites": [["K", "4e", 0.322, 0.0365, 0.654], ["Pt", "2a", 0, 0, 0], ["N", "4e", 0.1161, 0.0332, 0.2466], ["N", "4e", 0.1517, 0.6965, 0.5339], ["Br", "4e", 0.2996, 0.1275, 0.0055], ["O", "4e", 0.0045, 0.5737, 0.2071], ["O", "4e", 0.055, 0.7051, 0.9451], ["O", "4e", 0.3, 0.0131, 0.3392], ["O", "4e", 0.331, 0.7102, 0.64]], "relaxed_in": "r²SCAN", "starting_structure": "a calculated one from the Materials Cloud three-dimensional crystals database, as copied in the data set Massive Atomic Diversity"}, "values": {"sites": {"K": {"Vzz_1e21_V_per_m2": -0.76, "asymmetry": 0.67, "isotope": "39K", "quadrupole_coupling_size_MHz": 1.11, "highest_NQR_line_MHz": 0.593}, "Pt": {"Vzz_1e21_V_per_m2": null}, "N1": {"Vzz_1e21_V_per_m2": -5.56, "asymmetry": 0.21, "isotope": "14N", "quadrupole_coupling_size_MHz": 2.75, "highest_NQR_line_MHz": 2.2}, "N2": {"Vzz_1e21_V_per_m2": -5.59, "asymmetry": 0.24, "isotope": "14N", "quadrupole_coupling_size_MHz": 2.76, "highest_NQR_line_MHz": 2.24}, "Br": {"Vzz_1e21_V_per_m2": 59.8, "asymmetry": 0.03, "Vzz_axis": "towards a neighbouring Pt", "isotope": "79Br", "quadrupole_coupling_size_MHz": 446, "highest_NQR_line_MHz": 223}, "O1": {"Vzz_1e21_V_per_m2": -20.6, "asymmetry": 0.65, "isotope": "17O", "quadrupole_coupling_size_MHz": 12.8, "highest_NQR_line_MHz": 3.58}, "O2": {"Vzz_1e21_V_per_m2": -20.5, "asymmetry": 0.66, "isotope": "17O", "quadrupole_coupling_size_MHz": 12.7, "highest_NQR_line_MHz": 3.55}, "O3": {"Vzz_1e21_V_per_m2": -20.4, "asymmetry": 0.64, "isotope": "17O", "quadrupole_coupling_size_MHz": 12.6, "highest_NQR_line_MHz": 3.55}, "O4": {"Vzz_1e21_V_per_m2": -20.4, "asymmetry": 0.64, "isotope": "17O", "quadrupole_coupling_size_MHz": 12.6, "highest_NQR_line_MHz": 3.54}}}, "ground_state": {"method": "r²SCAN", "program": "dft", "energy_above_hull_meV_per_atom": 21, "magnetic_order": "none"}, "notes_on_the_results": {"notes": ["In 10²¹ V/m², Vzz comes out as +12.0 (asymmetry 0.27) at Pt. That isn't given as a value, since it's what is left of large parts that cancel, on which our codes have disagreed.", "Among the atoms of Br, Vzz lies along 2 different directions.", "By Löwdin's projections, Br's p orbital along the axis of Vzz holds 1.47 electrons, and the two across it 1.97 each on average. These counts move charge from anions to cations, so they compare only between sites with like neighbours, and to about 0.03 electron. In our tests such counts followed large changes of a gradient, but not always those of about 10%."]}, "run_times": {"this_property": ["r²SCAN single point with electric field gradients (34 atoms, 72 k-points): 20 s on 16 vCPUs (AMD EPYC).", "r²SCAN single point (34 atoms, 72 k-points): 24 s on 16 vCPUs (AMD EPYC).", "Together these used 12 vCPU-minutes."]}}